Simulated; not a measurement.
{"formula": "Mo2TeSe3", "space_group": "P3m1", "property": "phonon spectrum", "method": {"name": "harmonic phonons by finite displacements in r²SCAN+rVV10", "program": "The DFT code for the forces and phonopy 4.13 for the interpolation, with our own scripts for the force constants and sums", "known_error": "In our tests of r²SCAN on insulators without moments, the highest optical frequency at Γ, without any longitudinal shift, was typically 1.3% from the measured one (91 crystals) and the entropy at 298 K 1.2% (62), with nine in ten within about 6 and 4%, but one soft polar mode was 30% too low."}, "notes": ["The force constants are from frozen waves at 4 distinct wavevectors, on a superlattice that is at least 6 Å across.", "The LO–TO splitting is from Born charges and ε∞ found by perturbation theory with r²SCAN.", "The optical frequencies at Γ are without the shift of the longitudinal modes.", "The sums over the modes are given whether or not the crystal survives to each temperature, and leave out anharmonicity and thermal expansion.", "An instability between the calculated wavevectors could be missed, as could a weak one to a uniform strain.", "The Debye temperature is that of a Debye spectrum with the same mean frequency, and can lie far from the usual one, which rests on the sound waves.", "The dispersion's lines are in the reciprocal axes of the conventional cell, and run from Γ up to the wave that doubles the primitive cell. A point with * is interpolated, which is least sure for the lowest branches, and can make a real mode imaginary. At ζ = 0 the longitudinal modes have their shift for that direction. On a superlattice under 10 Å across, a low mode with * can be off by half or more, as one was in our test of HfVGe.", "The values leave out spin–orbit coupling.", "The remaining notes are on the crystal's structure and ground state.", "Without spin–orbit coupling, a narrow gap in r²SCAN+rVV10 of a compound of Sb, Te, Hg or Tl can be too wide as well as too narrow."], "caution": "Some of these results are doubtful; see the notes after them.", "structure": {"cell": {"a": 3.362, "c": 13.361}, "sites": [["Mo", "1a", 0, 0, 0], ["Mo", "1b", "1/3", "2/3", 0.4839], ["Te", "1a", 0, 0, 0.6244], ["Se", "1a", 0, 0, 0.3624], ["Se", "1b", "1/3", "2/3", 0.1228], ["Se", "1b", "1/3", "2/3", 0.8774]], "relaxed_in": "r²SCAN+rVV10", "starting_structure": "a calculated one from the Materials Project"}, "values": {"has_imaginary_modes": false, "highest_frequency_cm-1": 349, "optical_frequencies_at_gamma_cm-1": [25, 25, 42, 140, 140, 166, 166, 204, 244, 267, 267, 280, 280, 328, 348], "highest_longitudinal_frequency_at_gamma_cm-1": 349, "frequencies_at_zone_boundary_cm-1": {"A": [16, 16, 18, 18, 28, 31, 140, 140, 166, 166, 204, 244, 267, 267, 280, 280, 329, 349], "M": [96, 107, 117, 130, 136, 161, 162, 179, 180, 199, 204, 215, 262, 266, 273, 285, 287, 287], "L": [96, 106, 118, 131, 135, 161, 162, 179, 181, 199, 204, 215, 262, 266, 273, 285, 287, 287]}, "dispersion_cm-1": {"(ζ, 0, 0)": {"ζ = 0": [0, 0, 0, 25, 25, 42, 140, 141, 166, 166, 204, 244, 267, 270, 280, 282, 328, 348], "ζ = 1/8*": [37, 40, 45, 52, 60, 65, 143, 152, 168, 174, 199, 237, 266, 274, 280, 286, 322, 339], "ζ = 1/4*": [67, 75, 78, 80, 105, 117, 150, 170, 173, 189, 191, 223, 265, 276, 277, 289, 306, 319], "ζ = 3/8*": [88, 98, 107, 115, 127, 152, 158, 178, 180, 195, 199, 214, 263, 271, 274, 288, 292, 297], "ζ = 1/2": [96, 107, 117, 130, 136, 161, 162, 179, 180, 199, 204, 215, 262, 266, 273, 285, 287, 287]}, "(ζ, ζ, 0)": {"ζ = 0": [0, 0, 0, 25, 25, 42, 140, 141, 166, 166, 204, 244, 267, 270, 280, 282, 328, 348], "ζ = 1/6*": [84, 87, 91, 93, 110, 125, 156, 173, 177, 189, 192, 219, 264, 276, 276, 290, 301, 311], "ζ = 1/4*": [112, 119, 122, 127, 133, 151, 172, 177, 188, 190, 196, 208, 260, 270, 274, 284, 287, 288], "ζ = 1/3*": [115, 130, 136, 141, 154, 158, 175, 182, 185, 192, 194, 198, 259, 268, 274, 277, 279, 287], "ζ = 1/2": [96, 107, 117, 130, 136, 161, 162, 179, 180, 199, 204, 215, 262, 266, 273, 285, 287, 287]}, "(0, 0, ζ)": {"ζ = 0": [0, 0, 0, 25, 25, 42, 140, 140, 166, 166, 204, 244, 267, 267, 280, 280, 329, 349], "ζ = 1/8*": [5, 5, 8, 24, 24, 41, 140, 140, 166, 166, 204, 244, 267, 267, 280, 280, 329, 349], "ζ = 1/4*": [9, 9, 16, 23, 23, 39, 140, 140, 166, 166, 204, 244, 267, 267, 280, 280, 329, 349], "ζ = 3/8*": [13, 13, 21, 21, 23, 35, 140, 140, 166, 166, 204, 244, 267, 267, 280, 280, 329, 349], "ζ = 1/2": [16, 16, 18, 18, 28, 31, 140, 140, 166, 166, 204, 244, 267, 267, 280, 280, 329, 349]}}, "density_of_states": {"bin_width_cm-1": 20, "percent_of_modes": [0, 1, 2, 3, 6, 9, 8, 7, 11, 13, 5, 1, 1, 16, 12, 3, 1, 0]}, "mean_frequency_cm-1": 191, "mean_frequency_by_element_cm-1": {"Mo": 223, "Te": 144, "Se": 186}, "debye_temperature_of_the_mean_frequency_K": 367, "widest_gap_cm-1": 15, "branch_groups": [{"branches": 12, "range_cm-1": [0, 244], "kinetic_energy_percent": {"Se": 59, "Te": 23, "Mo": 18}}, {"branches": 6, "range_cm-1": [259, 349], "kinetic_energy_percent": {"Mo": 65, "Se": 31}}], "zero_point_energy_meV_per_atom": 35.6, "vibrational_free_energy_meV_per_atom": {"50 K": 35, "100 K": 32, "200 K": 16, "298 K": -11, "600 K": -135, "1000 K": -358}, "vibrational_entropy_J_per_K_mol_atoms": {"50 K": 2.5, "100 K": 9.2, "200 K": 21.6, "298 K": 30.4, "600 K": 47.1, "1000 K": 59.7}, "isochoric_heat_capacity_J_per_K_mol_atoms": {"50 K": 5.5, "100 K": 14.0, "200 K": 21.0, "298 K": 23.0, "600 K": 24.4, "1000 K": 24.8}, "isochoric_specific_heat_at_298_K_J_per_g_K": 0.248, "mean_on_site_force_constant_N_per_m": {"Mo": 322, "Te": 180, "Se": 181}, "rms_displacement_along_one_axis_at_298_K_Å": {"Mo": 0.069, "Te": 0.075, "Se": 0.077}, "rms_displacement_along_one_axis_at_0_K_Å": {"Mo": 0.032, "Te": 0.033, "Se": 0.037}, "rms_displacement_by_axis_at_298_K_Å": {"Mo": {"c": 0.068, "perpendicular to c": 0.07}, "Te": {"c": 0.074, "perpendicular to c": 0.075}, "Se": {"c": 0.073, "perpendicular to c": 0.078}}}, "ground_state": {"method": "r²SCAN+rVV10", "program": "dft", "energy_above_hull_meV_per_atom": 21, "magnetic_order": "none"}, "notes_on_the_results": {"notes": ["The zone's boundary is listed only where a wave doubles the cell. The softest mode there has 37% of its kinetic energy on Te, 32% on Mo and 30% on Se, and moves the atoms mostly perpendicular to c.", "The displacements are rough, since they rest on long waves that slide layers, chains or molecules past one another.", "The remaining notes are on the crystal's structure and ground state.", "Learned potentials relaxed some other structures of this formula and put them higher, and DFT didn't calculate them, so one may still be lower."]}, "run_times": {"this_property": ["r²SCAN+rVV10 single point (6 atoms, 576 k-points): 22 s on 4 vCPUs (AMD EPYC).", "r²SCAN+rVV10 single point, 42 runs: from 15 s (6 atoms, 576 k-points) to 36 s (12 atoms, 288 k-points) on 16 vCPUs (AMD EPYC), summing to 18 min.", "r²SCAN DFPT permittivity and Born charges with their ground state (6 atoms, 225 k-points, further k-points of its own for the field's response): 70 s on 4 vCPUs (Intel Xeon 6975P-C).", "phonopy, phonon spectrum and thermal properties from given force constants (6 atoms): 2 s on 4 vCPUs (Intel Xeon).", "phonopy, phonon density of states from given force constants (6 atoms): 2 s on 4 vCPUs (Intel Xeon).", "phonopy, phonon dispersion from given force constants (6 atoms): 2 s on 4 vCPUs (Intel Xeon).", "Together these used 5.0 vCPU-hours."]}}